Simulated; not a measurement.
{"formula": "Ba2CaMgAl2F14", "space_group": "C2/c", "property": "electronic permittivity and Born charges", "method": {"name": "HSE06 perturbation theory, with the ions held, on the structure from r²SCAN", "program": "dft", "known_error": "In our tests of HSE06 on 19 crystals without moments, the electronic permittivity was typically 2% from the measured one, and at worst 35% too low."}, "notes": ["The indices and the reflectance, at normal incidence, hold well below the gap and above the vibrations, and the polarisability is by Clausius and Mossotti's relation. A single permittivity is a mean over directions, and the single index and the reflectance follow from the mean electronic permittivity. The principal indices are listed lowest first, and the birefringence is their spread.", "Tensors have x along a and y in the plane of a and b, and a Born tensor is that of the atom at its site's listed position, with a row for each direction of the field. An element's sites are numbered in the structure's order.", "The structure's stability wasn't tested in HSE06.", "The remaining notes are on the crystal's structure and ground state.", "The gap of a halide in r²SCAN is typically 25 to 35% too narrow, by our tests."], "values": {"electronic_permittivity": 2.14, "refractive_index": 1.46, "principal_refractive_indices": [1.462, 1.462, 1.464], "birefringence": 0.003, "reflectance_below_the_gap": 0.035, "electronic_polarisability_Å3_per_formula_unit": 16.9, "electronic_permittivity_tensor": [[2.14, 0, 0], [0, 2.14, 0], [0, 0, 2.14]], "born_charges_e": [{"site": "Ba", "mean": 2.63, "tensor": [[2.74, -0.01, 0], [-0.03, 2.62, 0.02], [0, 0.01, 2.54]]}, {"site": "Ca", "mean": 2.38, "tensor": [[2.27, 0, -0.07], [0, 2.38, 0], [-0.02, 0, 2.48]]}, {"site": "Mg", "mean": 2.1, "tensor": [[2.09, 0, -0.03], [0.05, 2.13, 0.04], [-0.01, 0.03, 2.06]]}, {"site": "Al", "mean": 2.83, "tensor": [[2.81, 0, 0.06], [-0.02, 2.8, 0], [0.02, -0.01, 2.88]]}, {"site": "F1", "mean": -1.1, "tensor": [[-1.44, 0, -0.05], [-0.01, -0.96, 0.13], [-0.05, 0.15, -0.9]]}, {"site": "F2", "mean": -1.14, "tensor": [[-1.07, -0.2, 0.07], [-0.2, -1.1, 0.07], [0.06, 0.07, -1.24]]}, {"site": "F3", "mean": -1.06, "tensor": [[-0.95, -0.22, 0.02], [-0.23, -1.06, 0.12], [0.03, 0.12, -1.17]]}, {"site": "F4", "mean": -1.09, "tensor": [[-1.05, -0.09, 0.04], [-0.12, -1.13, 0.14], [0.06, 0.14, -1.09]]}, {"site": "F5", "mean": -1.08, "tensor": [[-1.01, -0.02, -0.07], [-0.03, -1.2, -0.18], [-0.07, -0.18, -1.04]]}, {"site": "F6", "mean": -1.13, "tensor": [[-1.08, 0.08, 0.02], [0.07, -1.03, -0.02], [0.02, -0.02, -1.28]]}, {"site": "F7", "mean": -1.1, "tensor": [[-1.14, 0.06, -0.06], [0.05, -1.2, -0.02], [-0.06, -0.02, -0.98]]}]}, "measured": ["Measured: refractive index 1.442 (usovite, at 589 nm, middle principal value).", "Measured: refractive index 1.444 (usovite, at 589 nm, greatest principal value)."], "structure": {"cell": {"a": 13.57, "b": 5.198, "c": 14.58, "beta": 92.08}, "sites": [["Ba", "8f", 0.192, 0.4618, 0.1179], ["Ca", "4e", 0, 0.938, 0.25], ["Mg", "4a", 0, 0, 0], ["Al", "8f", 0.116, 0.4949, 0.3785], ["F", "8f", 0.0072, 0.4403, 0.6592], ["F", "8f", 0.0663, 0.0522, 0.1192], ["F", "8f", 0.0783, 0.3124, 0.4765], ["F", "8f", 0.1124, 0.2114, 0.9492], ["F", "8f", 0.1271, 0.218, 0.3063], ["F", "8f", 0.1587, 0.3017, 0.7847], ["F", "8f", 0.2406, 0.459, 0.422]], "relaxed_in": "r²SCAN", "starting_structure": "a measured one from the Crystallography Open Database"}, "ground_state": {"method": "r²SCAN", "program": "dft", "energy_above_hull_meV_per_atom": 0, "magnetic_order": "none"}, "run_times": {"this_property": ["HSE06 single point (40 atoms, 9 k-points): 35 s on 16 vCPUs (AMD EPYC).", "HSE06 DFPT permittivity and Born charges with their ground state (40 atoms, 9 k-points): 7.4 min on 32 vCPUs (AMD EPYC).", "Together these used 4.1 vCPU-hours."]}}